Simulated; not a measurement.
{"formula": "Ga2GeO4", "space_group": "Ama2", "property": "relaxed structure and formation energy", "method": {"name": "r²SCAN", "program": "dft", "known_error": "On oxides and halides in our tests, it missed measured formation enthalpies by 0.07 eV per atom and volumes by 1% on average. Its competing phases and elements may have used any of our builds. Put on one zero, their energies agreed within 0.13 meV per atom in nine of ten, but about one magnetic run in fifty ended in another state."}, "notes": ["A learned potential took the relaxation's first steps, and DFT finished it. No distortion of lower symmetry was looked for, except any that an order of spins or orbitals brings, so the crystal may be unstable against one.", "The hull is built from a list of measured and predicted phases of these elements, in the same method. Most of those were relaxed by a learned potential and then loosely by DFT, which in a few left the potential's cell as it was.", "A label such as O1 counts that element's sites, in the structure's order.", "The formation energy is relative to α-Ga, diamond Ge and O₂ molecules.", "Our list of phases has no other structure of this formula, so none was compared.", "The gap in r²SCAN is typically 20 to 30% too narrow, by our tests."], "values": {"formation_energy_eV_per_atom": -1.756, "energy_above_hull_meV_per_atom": 124, "cohesive_energy_eV_per_atom": 4.75, "band_gap_eV": 3.86, "gap_is_direct": false, "least_direct_gap_eV": 3.95, "density_g_per_cm3": 4.46, "volume_Å3_per_atom": 14.69, "magnetic_order": "none", "dimensions_of_bonding": 3, "is_polar": true, "nearest_neighbours_Å": {"Ga–O": 1.78, "Ge–O": 1.91}, "neighbours": {"Ga": "4 O at 1.78 to 1.89 Å [GaO₄ tetrahedron, angles 99 to 120°]", "Ge": "3 O (1 at 1.91 and 2 at 1.98 Å) [GeO₃ trigonal pyramid]", "O1": "2 Ga at 1.78 Å (142° apart)", "O2": "2 Ga at 1.89 Å and 1 Ge at 1.91 Å", "O3": "2 Ga at 1.85 and 1.86 Å and 1 Ge at 1.98 Å"}, "shortest_distances_of_other_pairs_Å": {"Ga–Ge": 3.09, "Ga–Ga": 3.13}, "lowest_mixture_of_other_formulas": [{"formula": "Ga2O3", "space_group": "C2/m", "share_of_atoms": 0.714, "formation_energy_eV_per_atom": -2.087, "structure_is_from": "the Materials Project"}, {"formula": "GeO2", "space_group": "P4_2/mnm", "share_of_atoms": 0.214, "formation_energy_eV_per_atom": -1.818, "structure_is_from": "the Materials Project"}, {"formula": "Ge", "share_of_atoms": 0.071}], "energy_above_that_mixture_meV_per_atom": 124}, "structure": {"cell": {"a": 8.284, "b": 9.78, "c": 5.077}, "sites": [["Ga", "8c", 0.0505, 0.1667, 0], ["Ge", "4b", 0.25, 0.0807, 0.4879], ["O", "4a", 0, 0, 0.1148], ["O", "4b", 0.25, 0.1902, 0.1768], ["O", "8c", 0.0786, 0.1971, 0.6438]], "relaxed_in": "r²SCAN", "before_relaxation": {"source": "a guess, made by putting other elements into another crystal's structure, and relaxing or resizing it with learned potentials", "space_group": "Ama2", "cell": {"a": 8.351, "b": 9.759, "c": 5.06}, "sites": [["Ga", "8c", 0.0514, 0.1667, 0], ["Ge", "4b", 0.25, 0.0809, 0.4878], ["O", "4a", 0, 0, 0.1168], ["O", "4b", 0.25, 0.1906, 0.1751], ["O", "8c", 0.0789, 0.1972, 0.6426]]}}, "notes_on_the_results": {"notes": ["Through its 4 O, Ga shares corners with 4 Ga (Ga–O–Ga 115 to 142°) and 3 Ge. Through its 3 O, Ge shares corners with 6 Ga.", "The relaxed crystal is itself among the listed phases, one built by analogy with a form of PbGa₂O₄.", "No moments survive from a start with parallel spins.", "The band gap is indirect, from the zone-boundary point k = (0, 0.5, 0.5) to a point near k = (0, 0.58, 0). The least direct gap lies at Γ. Here k is in the reciprocal axes of the conventional cell."]}, "run_times": {"relaxation_and_ground_state": ["The learned potential PET-MAD, first guess at the structure, which DFT may not use (14 atoms): 14 s on 4 vCPUs (AMD EPYC).", "r²SCAN single point, 2 runs (14 atoms): 15 s (48 k-points, spin-polarised) and 18 s (192 k-points) on 4 vCPUs (AMD EPYC).", "r²SCAN relaxation (14 atoms, 48 k-points, 6 steps): 18 s on 4 vCPUs (AMD EPYC).", "r²SCAN single point with band energies (14 atoms, 48 k-points, bands at 83 k-points): 11 s on 16 vCPUs (AMD EPYC).", "r²SCAN single point with band energies (14 atoms, 48 k-points, bands at 24 k-points): 14 s on 4 vCPUs (AMD EPYC).", "Together these used 8.2 vCPU-minutes."]}}